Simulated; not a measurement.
{"formula": "V4W4Mo3", "space_group": "C2/m", "property": "plasma frequency and Fermi velocity", "method": {"name": "r²SCAN", "program": "The DFT code and BoltzTraP2 26.3.1", "known_error": "In our tests on 28 metals, its plasma frequencies missed the measured ones by 13% in the median and were mostly too high, most of all in the magnets Fe and FeSn, at 1.7 and 2.6 times the measured."}, "notes": ["BoltzTraP2 interpolated the bands from 7351 irreducible k-points. The sums over the Fermi surface are at 300 K, without spin–orbit coupling. The plasma frequency is Drude's, unscreened. All electrons are taken to have one mean free path λ, which isn't calculated. Correlations that make electrons heavier are left out."], "structure": {"cell": {"a": 27.811, "b": 4.354, "c": 2.704, "beta": 93.88}, "sites": [["V", "4i", 0.1815, 0, 0.4492], ["V", "4i", 0.4555, 0, 0.6467], ["W", "4i", 0.0906, 0, 0.7306], ["W", "4i", 0.2729, 0, 0.182], ["Mo", "2a", 0, 0, 0], ["Mo", "4i", 0.3641, 0, 0.91]], "relaxed_in": "r²SCAN", "starting_structure": "a calculated one from the Alexandria database"}, "values": {"plasma_frequency_eV": 5.93, "rms_fermi_velocity_1e5_m_per_s": 6.33, "resistivity_times_mean_free_path_1e-16_ohm_m2": 9.58, "lowest_plasma_frequency_eV": 5.25, "highest_plasma_frequency_eV": 6.9, "resistivity_times_mean_free_path_along_best_axis_1e-16_ohm_m2": 7.35, "resistivity_times_mean_free_path_along_worst_axis_1e-16_ohm_m2": 11.8}, "ground_state": {"method": "r²SCAN", "program": "dft", "energy_above_hull_meV_per_atom": 12, "magnetic_order": "none"}, "notes_on_the_results": {"notes": ["The plasma frequency is 6.90 eV at 5° from c, 5.49 along b and 5.25 at 5° from the normal to the bc plane, with a root mean square of 5.93. On their own k-mesh, these sums have 0.50 states per eV and atom at the Fermi level.", "The resistivity times λ is 7.35 × 10⁻¹⁶ Ω m² at 6° from c, 10.8 along b and 11.8 at 6° from the normal to the bc plane, with a harmonic mean of 9.58."]}, "run_times": {"this_property": ["r²SCAN single point with band energies, 17 runs (11 atoms, 264 k-points): from 12 s (bands at 137 k-points) to 40 s (bands at 1,050 k-points) on 16 vCPUs (AMD EPYC), summing to 7.3 min.", "BoltzTraP2, band interpolation and Boltzmann transport, 4 runs (11 atoms, 9 bands): from 9 s (137 irreducible k-points) to 41 s (2,713 irreducible k-points) on 4 vCPUs (AMD EPYC), summing to 73 s.", "BoltzTraP2, band interpolation and Boltzmann transport (11 atoms, 9 bands, 7,351 irreducible k-points): 2.6 min on 32 vCPUs (AMD EPYC).", "Together these used 3.4 vCPU-hours."]}}